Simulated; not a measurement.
{"formula": "SrCdGe", "space_group": "Pnma", "property": "plasma frequency and Fermi velocity", "method": {"name": "r²SCAN", "program": "The DFT code and BoltzTraP2 26.3.1", "known_error": "In our tests on 28 metals, its plasma frequencies missed the measured ones by 13% in the median and were mostly too high, most of all in the magnets Fe and FeSn, at 1.7 and 2.6 times the measured."}, "notes": ["BoltzTraP2 interpolated the bands from 5520 irreducible k-points. The sums over the Fermi surface are at 300 K, without spin–orbit coupling. The plasma frequency is Drude's, unscreened. All electrons are taken to have one mean free path λ, which isn't calculated. Correlations that make electrons heavier are left out."], "caution": "Some of these results are doubtful; see the notes after them.", "structure": {"cell": {"a": 7.851, "b": 4.645, "c": 8.429}, "sites": [["Sr", "4c", 0.0114, 0.25, 0.1918], ["Cd", "4c", 0.1582, 0.25, 0.5711], ["Ge", "4c", 0.2801, 0.25, 0.8948]], "relaxed_in": "r²SCAN", "starting_structure": "a calculated one from the Materials Project"}, "values": {"plasma_frequency_eV": 1.06, "rms_fermi_velocity_1e5_m_per_s": 3.41, "resistivity_times_mean_free_path_1e-16_ohm_m2": 167, "lowest_plasma_frequency_eV": 0.82, "highest_plasma_frequency_eV": 1.24, "resistivity_times_mean_free_path_along_best_axis_1e-16_ohm_m2": 130, "resistivity_times_mean_free_path_along_worst_axis_1e-16_ohm_m2": 229}, "ground_state": {"method": "r²SCAN", "program": "dft", "energy_above_hull_meV_per_atom": 0, "magnetic_order": "none"}, "notes_on_the_results": {"notes": ["The plasma frequency is 1.24 eV along c, 1.06 along b and 0.82 along a, with a root mean square of 1.06. On their own k-mesh, these sums have 0.094 states per eV and atom at the Fermi level.", "The resistivity times λ is 130 × 10⁻¹⁶ Ω m² along c, 168 along b and 229 along a, with a harmonic mean of 167.", "In this method it has few carriers, whose number rests on a slight overlap of the bands, so these figures are only rough."]}, "run_times": {"this_property": ["r²SCAN single point with band energies, 13 runs (12 atoms, 160 k-points): from 14 s (bands at 52 k-points) to 1.7 min (bands at 2,070 k-points) on 16 vCPUs (AMD EPYC), summing to 9.7 min.", "BoltzTraP2, band interpolation and Boltzmann transport, 5 runs (12 atoms, 6 bands): from 3 s (52 irreducible k-points) to 23 s (2,070 irreducible k-points) on 4 vCPUs (AMD EPYC), summing to 39 s.", "BoltzTraP2, band interpolation and Boltzmann transport (12 atoms, 6 bands, 5,520 irreducible k-points): 2.1 min on 32 vCPUs (AMD EPYC).", "Together these used 3.8 vCPU-hours."]}}